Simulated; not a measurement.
{"formula": "C12H14O4S3", "space_group": "P-1", "property": "relaxed structure and formation energy", "method": {"name": "r²SCAN+rVV10", "program": "dft", "known_error": "On molecular and organic crystals with hydrogen in our tests, none with a Hubbard U, it put 14 formation energies 0.1 eV per atom below their measured enthalpies, and made volumes 5% too small, on average. Its competing phases and elements may have used any of our builds. Put on one zero, their energies agreed within 0.13 meV per atom in nine of ten, but about one magnetic run in fifty ended in another state."}, "notes": ["The hull is built from a list of measured and predicted phases of these elements, in the same method. Most of those were relaxed by a learned potential and then loosely by DFT, which in a few left the potential's cell as it was.", "The formation energy leaves out zero-point energy, which matters with so much hydrogen.", "The cohesive energy is relative to free atoms, and not to free molecules.", "An organic compound can lie far above the hull and still keep, since its bonds change only over high barriers.", "The groups are judged by their atoms' distances, and leave out bonds to metals.", "A label such as C1 counts that element's sites, in the structure's order.", "The formation energy is relative to graphite, H₂ molecules, O₂ molecules and orthorhombic S₈.", "Our list of phases has no other structure of this formula, so none was compared.", "In a crystal of molecules, the gap in r²SCAN+rVV10 was typically 35 to 45% narrower than by G₀W₀ in our tests."], "values": {"formation_energy_eV_per_atom": -0.242, "energy_above_hull_meV_per_atom": 204, "cohesive_energy_eV_per_atom": 4.66, "band_gap_eV": 2.75, "gap_is_direct": false, "least_direct_gap_eV": 2.82, "density_g_per_cm3": 1.63, "volume_Å3_per_atom": 9.82, "magnetic_order": "none", "covalent_groups_of_non_metals_per_formula_unit": {"C12H14O4S3": 1}, "dimensions_of_bonding": 0, "is_polar": false, "nearest_neighbours_Å": {"C–H": 1.08, "C–C": 1.38, "O–S": 1.44, "C–S": 1.73}, "neighbours": {"C1 and C11": "2 H at 1.09 to 1.10 Å (109° apart), 1 C at 1.51 to 1.52 Å and 1 S at 1.77 Å (C–C–S 113 to 114°)", "C2 and C12": "3 H at 1.09 Å and 1 C at 1.51 to 1.52 Å", "C3 and C8": "2 C at 1.38 to 1.44 Å (113 to 122° apart) and 1 S at 1.73 to 1.78 Å", "C4, C7, C9 and C10": "1 H at 1.08 Å and 2 C at 1.38 to 1.40 Å (C–C–C 118 to 122°)", "C5": "1 C at 1.38 Å and 2 S at 1.73 and 1.78 Å", "C6": "3 C (1 at 1.40, 1 at 1.42 and 1 at 1.44 Å)", "H1, H2, H3, H4, H5, H6, H7, H8, H9, H10, H11, H12, H13 and H14": "1 C at 1.08 to 1.10 Å", "O1, O2, O3 and O4": "1 S at 1.44 to 1.45 Å", "S1 and S2": "2 O at 1.44 to 1.45 Å (117 to 118° apart) and 2 C at 1.77 to 1.78 Å", "S3": "2 C at 1.73 Å (92° apart)"}, "lowest_mixture_of_other_formulas": [{"formula": "H2O", "space_group": "R-3", "share_of_atoms": 0.364, "formation_energy_eV_per_atom": -1.067, "structure_is_from": "the Materials Project"}, {"formula": "C", "share_of_atoms": 0.318}, {"formula": "CH4", "space_group": "I-43m", "share_of_atoms": 0.227, "formation_energy_eV_per_atom": -0.258, "structure_is_from": "the Materials Project"}, {"formula": "S", "share_of_atoms": 0.091}], "energy_above_that_mixture_meV_per_atom": 204}, "structure": {"cell": {"a": 7.171, "b": 8.544, "c": 11.456, "alpha": 83.34, "beta": 90.24, "gamma": 68.6}, "sites": [["C", "2i", 0.0379, 0.0314, 0.1547], ["C", "2i", 0.1648, 0.0228, 0.2631], ["C", "2i", 0.177, 0.293, 0.7253], ["C", "2i", 0.2112, 0.5493, 0.598], ["C", "2i", 0.2021, 0.1285, 0.7126], ["C", "2i", 0.2157, 0.3829, 0.6202], ["C", "2i", 0.2505, 0.6078, 0.4871], ["C", "2i", 0.266, 0.2794, 0.5281], ["C", "2i", 0.2944, 0.5052, 0.3963], ["C", "2i", 0.3047, 0.3395, 0.416], ["C", "2i", 0.3149, 0.3312, 0.9482], ["C", "2i", 0.4786, 0.3783, 0.8883], ["H", "2i", 0.0112, 0.1476, 0.0944], ["H", "2i", 0.0922, 0.1291, 0.3122], ["H", "2i", 0.1016, 0.9226, 0.1068], ["H", "2i", 0.1962, 0.9042, 0.3207], ["H", "2i", 0.1803, 0.6294, 0.6673], ["H", "2i", 0.2504, 0.7354, 0.4718], ["H", "2i", 0.2594, 0.4002, 0.0234], ["H", "2i", 0.3076, 0.0291, 0.2349], ["H", "2i", 0.3236, 0.5542, 0.3097], ["H", "2i", 0.3421, 0.2599, 0.3462], ["H", "2i", 0.3611, 0.1957, 0.9763], ["H", "2i", 0.426, 0.5123, 0.8532], ["H", "2i", 0.3967, 0.6492, 0.0482], ["H", "2i", 0.536, 0.3023, 0.8168], ["O", "2i", 0.0147, 0.5693, 0.8234], ["O", "2i", 0.0375, 0.6892, 0.0896], ["O", "2i", 0.3041, 0.8079, 0.7546], ["O", "2i", 0.3079, 0.9639, 0.9241], ["S", "2i", 0.0951, 0.3878, 0.8559], ["S", "2i", 0.2105, 0.9535, 0.8163], ["S", "2i", 0.2698, 0.0781, 0.5732]], "relaxed_in": "r²SCAN+rVV10", "before_relaxation": {"source": "a measured one from the Crystallography Open Database", "space_group": "P-1", "cell": {"a": 7.322, "b": 8.759, "c": 11.745, "alpha": 82, "beta": 88.46, "gamma": 68.93}, "sites": [["C", "2i", 0.0323, 0.0337, 0.1619], ["C", "2i", 0.1518, 0.0231, 0.2669], ["C", "2i", 0.1759, 0.2877, 0.7268], ["C", "2i", 0.2043, 0.5462, 0.602], ["C", "2i", 0.2048, 0.1285, 0.7124], ["C", "2i", 0.2131, 0.3817, 0.6231], ["C", "2i", 0.2445, 0.6066, 0.4944], ["C", "2i", 0.2662, 0.2851, 0.5333], ["C", "2i", 0.292, 0.5101, 0.4056], ["C", "2i", 0.3058, 0.3487, 0.423], ["C", "2i", 0.3079, 0.3199, 0.9426], ["C", "2i", 0.4607, 0.3806, 0.8855], ["H", "2i", 0.029, 0.1286, 0.1105], ["H", "2i", 0.0933, 0.1198, 0.3023], ["H", "2i", 0.0951, 0.9375, 0.1265], ["H", "2i", 0.1566, 0.9289, 0.3195], ["H", "2i", 0.171, 0.6141, 0.6614], ["H", "2i", 0.2398, 0.7174, 0.4798], ["H", "2i", 0.2724, 0.3665, 0.0119], ["H", "2i", 0.2808, 0.0138, 0.2451], ["H", "2i", 0.3154, 0.5574, 0.3314], ["H", "2i", 0.3407, 0.2822, 0.3627], ["H", "2i", 0.363, 0.203, 0.9597], ["H", "2i", 0.4077, 0.4975, 0.8678], ["H", "2i", 0.4289, 0.6509, 0.064], ["H", "2i", 0.4995, 0.3333, 0.8167], ["O", "2i", 0.0127, 0.5496, 0.827], ["O", "2i", 0.0312, 0.7072, 0.089], ["O", "2i", 0.3005, 0.8156, 0.7474], ["O", "2i", 0.303, 0.9545, 0.9159], ["S", "2i", 0.0942, 0.3733, 0.8563], ["S", "2i", 0.2103, 0.9516, 0.8109], ["S", "2i", 0.2751, 0.0857, 0.5756]]}}, "measured": ["Measured at 296 K: a = 7.322 Å, b = 8.759 Å, c = 11.745 Å, α = 82.00°, β = 88.46° and γ = 68.93° (Parvez et al., Acta Crystallographica C, 1996; COD 2004684). The relaxed volume is 6.8% smaller. In the measured cell, the relaxed fractional coordinates put every atom but H within 0.18 Å of its measured place, and every H within 0.33 Å. A measured place of H is often rough, above all where it was found with X-rays, which hardly see H and put it too near the atom that it is bonded to."], "notes_on_the_results": {"notes": ["DFT reaches this structure both by itself and after a learned potential has taken the relaxation's first steps. No distortion of lower symmetry was looked for, except any that an order of spins or orbitals brings, so the crystal may be unstable against one.", "Its volume ends 7% smaller than in the measured structure from which it began. The calculation leaves out thermal and zero-point expansion.", "The strongest bonds, judged by their lengths, form separate C₁₂H₁₄O₄S₃ groups, and the shortest contact between those is H–H at 2.06 Å. Between atoms other than H it is C–O at 3.15 Å.", "No moments survive from a start with parallel spins.", "The band gap is indirect, from the zone-boundary point k = (0, 0, 0.5) to the zone-boundary point k = (0.5, 0, −0.5). The least direct gap lies at a point near k = (0.21, 0.2, −0.29). Here k is in the reciprocal axes of the conventional cell."]}, "run_times": {"relaxation_and_ground_state": ["The learned potential PET-MAD, first guess at the structure, which DFT may not use (66 atoms): 53 s on 4 vCPUs (AMD EPYC).", "r²SCAN+rVV10 single point, 2 runs (66 atoms, 18 k-points, spin-polarised): 11 to 28 s each on 16 vCPUs.", "r²SCAN+rVV10 relaxation, 5 runs (66 atoms): from 11 s (18 k-points, 2 steps) to 50 s (80 k-points, 2 steps) on 16 vCPUs, summing to 2.1 min.", "r²SCAN+rVV10 single point with band energies, 3 runs (66 atoms, 18 k-points): from 18 s (bands at 53 k-points) to 62 s (bands at 94 k-points) on 16 vCPUs, summing to 99 s.", "Together these used 74 vCPU-minutes."]}}